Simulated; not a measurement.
{"series": "Capture at the (-1/-2) level of defects on a site of Ge in quartz-type GeO₂", "what_changes": "the atom that is put in", "about": "These values are gathered from the members' own records, and the series may have further members that aren't given here. A pair of members is compared in the methods that have both. The methods disagree on it if two put it in opposite orders, each by more than any stated margin, and it's otherwise too close to tell if one is within that margin. Signs are counted likewise. A percentage is null where the mean size is within the margin. Agreement between methods doesn't show that they're right.", "quantities": [{"quantity": "the level above the valence band, in eV", "methods_and_checks": ["DFT, in supercells of 120 to 224 sites, with the screened hybrid HSE06, r²SCAN with 1/ε∞ of exact exchange (DD-r²SCAN), the middle-range hybrid HISS and plain r²SCAN. Each has its own band edges and its own curves, along the line between the two charges' minima. A small v is a vacancy. HSE06's levels passed their lab check, missing 55 measured ones, mostly in Si, Ge and GaN, by 0.13 eV on average (10% of the gap), while HISS's and r²SCAN's failed it. HSE06's differences within a host missed by 0.14 eV, nearly their own mean size, its only three in oxides were about 0.4 eV too shallow, and no gate oxide or silicon nitride was checked."], "members": [{"member": "v_Ge", "note": "-1 is never the stable charge. Its own record has further notes.", "HSE06": 3.34, "DD-r²SCAN": 4.91, "HISS": 4.3, "r²SCAN": 2.39}, {"member": "Mg_Ge", "note": "Its own record has further notes.", "HSE06": 2.86, "DD-r²SCAN": 4.21, "HISS": 3.58, "r²SCAN": 2.13}], "agreement": {"margin": 0.03, "all methods": {"on_each_member's_sign": {"agree": 2, "disagree": 0}, "on_each_pair's_order": {"agree": 1, "disagree": 0}}, "DD-r²SCAN against HSE06": {"on_each_member's_sign": {"agree": 2, "disagree": 0}, "on_each_pair's_order": {"agree": 1, "disagree": 0}, "mean_difference": 1.46, "mean_absolute_difference_as_percent_of_the_mean_size": 47.1, "mean_absolute_difference_in_changes_between_members_as_percent_of_their_mean_size": 45.8}, "HISS against HSE06": {"on_each_member's_sign": {"agree": 2, "disagree": 0}, "on_each_pair's_order": {"agree": 1, "disagree": 0}, "mean_difference": 0.84, "mean_absolute_difference_as_percent_of_the_mean_size": 27.1, "mean_absolute_difference_in_changes_between_members_as_percent_of_their_mean_size": 50.0}, "r²SCAN against HSE06": {"on_each_member's_sign": {"agree": 2, "disagree": 0}, "on_each_pair's_order": {"agree": 1, "disagree": 0}, "mean_difference": -0.84, "mean_absolute_difference_as_percent_of_the_mean_size": 27.1, "mean_absolute_difference_in_changes_between_members_as_percent_of_their_mean_size": 45.8}}}, {"quantity": "the mean of the two charges' relaxation energies, in eV", "methods_and_checks": ["DFT, in supercells of 120 to 224 sites, with the screened hybrid HSE06, r²SCAN with 1/ε∞ of exact exchange (DD-r²SCAN), the middle-range hybrid HISS and plain r²SCAN. Each has its own band edges and its own curves, along the line between the two charges' minima. A small v is a vacancy. These missed their lab check: 20 in HSE06, mostly in GaN, were too large by 0.17 eV on average (53% of their mean), as an offset and not a factor, though changes within a host were good to 28%."], "members": [{"member": "v_Ge", "note": "-1 is never the stable charge. Its own record has further notes. HSE06's and r²SCAN's rest on an extended curve.", "HSE06": 1.95, "DD-r²SCAN": 2.13, "HISS": 2.12}, {"member": "Mg_Ge", "note": "Its own record has further notes.", "HSE06": 1.03, "DD-r²SCAN": 1.41, "HISS": 1.41, "r²SCAN": 0.79}]}, {"quantity": "the classical barrier to capturing an electron, in eV, where the level is in the gap and the curves give one under 2.5", "methods_and_checks": ["DFT, in supercells of 120 to 224 sites, with the screened hybrid HSE06, r²SCAN with 1/ε∞ of exact exchange (DD-r²SCAN), the middle-range hybrid HISS and plain r²SCAN. Each has its own band edges and its own curves, along the line between the two charges' minima. A small v is a vacancy. These missed their lab check: half of 16 in HSE06 were 0.12 to 2.3 eV where the measured activation energy is under 0.09, so a high one doesn't show that the real capture is slow."], "members": [{"member": "v_Ge", "note": "-1 is never the stable charge. Its own record has further notes.", "r²SCAN": 0.02}, {"member": "Mg_Ge", "note": "Its own record has further notes."}]}]}